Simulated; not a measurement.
{"formula": "Hf15In4Al", "space_group": "P4/mmm", "property": "plasma frequency and Fermi velocity", "method": {"name": "r²SCAN", "program": "The DFT code and BoltzTraP2 26.3.1", "known_error": "In our tests on 28 metals, its plasma frequencies missed the measured ones by 13% in the median and were mostly too high, most of all in the magnets Fe and FeSn, at 1.7 and 2.6 times the measured."}, "notes": ["BoltzTraP2 interpolated the bands from 2240 irreducible k-points. The sums over the Fermi surface are at 300 K, without spin–orbit coupling. The plasma frequency is Drude's, unscreened. All electrons are taken to have one mean free path λ, which isn't calculated. Correlations that make electrons heavier are left out."], "structure": {"cell": {"a": 4.397, "c": 21.942}, "sites": [["Hf", "1a", 0, 0, 0], ["Hf", "2e", 0, 0.5, 0.5], ["Hf", "2g", 0, 0, 0.1977], ["Hf", "2g", 0, 0, 0.3993], ["Hf", "4i", 0, 0.5, 0.0962], ["Hf", "4i", 0, 0.5, 0.2983], ["In", "2h", 0.5, 0.5, 0.1976], ["In", "2h", 0.5, 0.5, 0.3992], ["Al", "1c", 0.5, 0.5, 0]], "relaxed_in": "r²SCAN", "starting_structure": "a calculated one from the Alexandria database"}, "values": {"plasma_frequency_eV": 3.09, "rms_fermi_velocity_1e5_m_per_s": 3.24, "resistivity_times_mean_free_path_1e-16_ohm_m2": 17.6, "lowest_plasma_frequency_eV": 2.95, "highest_plasma_frequency_eV": 3.16, "resistivity_times_mean_free_path_along_best_axis_1e-16_ohm_m2": 16.6, "resistivity_times_mean_free_path_along_worst_axis_1e-16_ohm_m2": 19.9}, "ground_state": {"method": "r²SCAN", "program": "dft", "energy_above_hull_meV_per_atom": 5, "magnetic_order": "none"}, "notes_on_the_results": {"notes": ["The plasma frequency is 3.16 eV in the ab plane and 2.95 along c, with a root mean square of 3.09. On their own k-mesh, these sums have 0.74 states per eV and atom at the Fermi level.", "The resistivity times λ is 16.6 × 10⁻¹⁶ Ω m² in the ab plane and 19.9 along c, with a harmonic mean of 17.6."]}, "run_times": {"this_property": ["r²SCAN single point with band energies, 13 runs (20 atoms, 100 k-points): from 15 s (bands at 40 k-points) to 9.4 min (bands at 747 k-points) on 16 vCPUs, summing to 35 min.", "BoltzTraP2, band interpolation and Boltzmann transport, 6 runs (20 atoms): from 4 s (16 bands, 40 irreducible k-points) to 46 s (16 bands, 2,240 irreducible k-points) on 4 vCPUs (AMD EPYC), summing to 76 s.", "Together these used 9.5 vCPU-hours."]}}